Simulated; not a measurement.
{"formula": "Ca2CuIrN2", "space_group": "Pmmm", "property": "Mössbauer parameters", "of": {"nucleus": "193Ir"}, "method": {"name": "r²SCAN", "program": "dft", "known_error": "These runs use's own PAW data, which differ from the ground state's."}, "notes": ["Spin–orbit coupling is left out, which can move the gradients at and beside Ir. In our tests it moved some heavy elements' by next to nothing, and Bi's in Bi₂Se₃ by over half."], "values": {"sites": {"Ir": {"isomer_shift_mm_per_s": 1.99, "quadrupole_splitting_mm_per_s": -9.89, "Vzz_1e21_V_per_m2": -64.1, "asymmetry": 0.09, "Vzz_axis": "along a (towards a neighbouring N)"}}}, "structure": {"cell": {"a": 3.693, "b": 3.696, "c": 7.009}, "sites": [["Ca", "2q", 0, 0, 0.2427], ["Cu", "1f", 0.5, 0.5, 0], ["Ir", "1h", 0.5, 0.5, 0.5], ["N", "1b", 0.5, 0, 0], ["N", "1g", 0, 0.5, 0.5]], "relaxed_in": "r²SCAN", "starting_structure": "a calculated one from the Open Quantum Materials Database"}, "ground_state": {"method": "r²SCAN", "program": "dft", "energy_above_hull_meV_per_atom": 7, "magnetic_order": "none"}, "notes_on_the_results": {"notes": ["The parameters are for atoms at rest. Velocities are for the γ ray of 73 keV. The splitting has the sign of eQVzz, for the ground level's tabulated quadrupole moment Q of +751 mb (Stone, IAEA, INDC(NDS)-0833, 2021).", "By Löwdin's projections in the DFT code, Ir's d orbitals hold 7.79 electrons, and dxy + dx²−y² − (dxz + dyz)/2 − dz² is +1.04, with z along the axis of Vzz. These counts move charge from anions to cations, so they compare only between sites with like neighbours, and to about 0.03 electron. A positive imbalance makes Vzz more positive, but uneven p orbitals, which aren't counted, often outweigh it.", "The isomer shift is against Ir metal, from the density at the nucleus by a straight line that is fitted to the measured shifts of 7 sites. So few sites make the known error itself unsure, and five of them are complex ions, which we calculated in salts of our own choice."]}, "run_times": {"this_property": ["r²SCAN single point with electric field gradients (6 atoms, 3,872 k-points): 68 s on 4 vCPUs (Intel Xeon).", "r²SCAN single point with electric field gradients on a coarser k-mesh as a check (6 atoms, 2,002 k-points): 53 s on 4 vCPUs (Intel Xeon).", "r²SCAN single point (6 atoms, 900 k-points): 25 s on 4 vCPUs (AMD EPYC).", "Together these used 9.7 vCPU-minutes."]}}